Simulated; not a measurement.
{"pair": "N–Cu", "atomic_numbers": [7, 29], "series": ["Short-range repulsion between N and another atom", "Short-range repulsion between Cu and another atom"], "about": "The energy of two neutral atoms as they're pushed together, over that of the separate atoms in the same method. It sets how an ion scatters and slows in plasma etching, sputtering and implantation. Each value is that of the lowest electronic state found with the nuclei at rest. A real collision can be too fast to stay in that state, and can eject electrons, and in a solid the neighbours change the last few eV.", "method": "All-electron calculations in PySCF, spin-unrestricted, with scalar relativity (spin-free X2C), Gaussian nuclei, density fitting and no spin–orbit coupling. The basis is Dyall's uncontracted all-electron triple-zeta one, to which we added even-tempered diffuse functions, and d and f functions in its gaps. It has no counterpoise correction. Of the functionals, r²SCAN is the main one, and only ωB97M-V has a term for dispersion.", "search": "At each distance r²SCAN searched the spins and the numbers of filled σ, π, δ and φ orbitals, in the like double-zeta basis, with real orbitals and the symmetry C2v. It moved one electron at a time, tried the neighbouring distances' configurations and orbitals, and tried opposite spins on the two atoms. The other methods ranked up to twelve of its configurations within 2 eV of its lowest, in that basis. Its own lowest few and each of theirs were then run in the triple-zeta basis, where each method gives its lowest. They all start from r²SCAN's orbitals, so they can miss a state that it puts higher or lacks, as where Hartree–Fock would part the two spins further, or slide into another of the same symmetry. No solution's stability was tested, so one may be a saddle point, and too high. For each free atom, up to eight within 2 eV were run in every method. A d-block atom was also run from every high-spin filling of its s and d orbitals, and of their hybrids. Under about 100 eV, Hartree–Fock then made a like search of its own for the pair, and gives the lower of its two results. MP2 and CCSD(T) weren't run on that search's states.", "correlated_methods": "CCSD(T) is unrestricted MP2 in the triple-zeta basis, plus the difference between CCSD(T) and MP2 in the double-zeta one, without its highest empty orbitals. For the pair it's the lowest over the configurations that are lowest in r²SCAN, ωB97M-V or MP2. A run with an amplitude over 0.6 has broken down, and isn't counted, for the pair or for an atom. CCSD(T) also needs the same Hartree–Fock determinant in both bases. So under 100 eV it isn't given where a jump in the difference between their MP2 correlation energies suggests otherwise, as at about 0.2% of points. MP2 and CCSD(T) correlate all 36 electrons.", "formulas": "ZBL, Kr–C and Molière aren't calculations of this pair. They're the general screened Coulomb formulas that simulators of sputtering and implantation use, with the last two on Firsov's screening length, as in SDTrimSP's manual (Mutzke et al., report IPP 2019-02).", "numerical_checks": "A sample of 89 pairs was searched again, about twice as widely. Atoms with open d shells are the hardest to search, and there is one such atom in 39 of those pairs, and two in 14. Of the sample's 1845 distances, the second search was over 0.05 eV lower at 5 (at worst by 0.08 eV, for Mg–La at 2.2 Å, or 4% of its energy of 2.11 eV), and the first at 4 (at worst by 0.12 eV, for Br–Zr at 2 Å, or 7.1% of its energy of -1.67 eV). At 24 test geometries of 12 pairs, a much finer grid, exact integrals on the same density, and dropping fewer nearly dependent functions each moved r²SCAN's repulsion by at most 0.004 eV, and at most 0.7%.", "lab_check": "This sort of pair hasn't been checked against measurements, which we have only for pairs of noble gases. Pairs of noble gases missed our check against 26 curves of 14 pairs, which were fitted to the scattering of fast beams between 1954 and 1974, and mostly come from one review (Leonas, Sov. Phys. Usp. 15, 266 (1973)). At the middles of those curves, from 0.4 to 78 eV, r²SCAN's closest approach is off by a mean 5.4% (the mark was 5%, the signed mean is +3.7% and the worst 13%), CCSD(T)'s by 5.4% and the ZBL formula's by 9.7%. In its changes between pairs, of a mean 0.61 Å, r²SCAN is off by 21% (the mark was a third), with the right sign in 219 of the 222 over 0.1 Å.", "free_atoms_in_r²SCAN": {"N": {"spin": 3, "highest_filled_level_eV": -8.89}, "Cu": {"spin": 1, "highest_filled_level_eV": -4.91}}, "energies_eV": [{"distance_Å": 0.125, "r²SCAN": 9780.3, "LDA": 9773.0, "PBE0": 9779.6, "ωB97M-V": 9781.9, "Hartree–Fock": 9782.6, "MP2": 9782.9, "CCSD(T)": 9781.1, "ZBL": 9764.0, "Kr–C": 9929.3, "Molière": 9503.1}, {"distance_Å": 0.15, "r²SCAN": 7065.2, "LDA": 7058.5, "PBE0": 7064.6, "ωB97M-V": 7066.5, "Hartree–Fock": 7066.5, "MP2": 7067.5, "CCSD(T)": 7065.5, "ZBL": 7102.9, "Kr–C": 7237.2, "Molière": 6937.1}, {"distance_Å": 0.2, "r²SCAN": 3999.3, "LDA": 3993.9, "PBE0": 3998.7, "ωB97M-V": 4000.1, "Hartree–Fock": 3998.6, "MP2": 4000.4, "CCSD(T)": 3998.4, "ZBL": 4129.0, "Kr–C": 4245.7, "Molière": 4091.2}, {"distance_Å": 0.25, "r²SCAN": 2471.3, "LDA": 2466.4, "PBE0": 2470.8, "ωB97M-V": 2472.0, "Hartree–Fock": 2470.1, "MP2": 2472.3, "CCSD(T)": 2470.3, "ZBL": 2604.1, "Kr–C": 2714.4, "Molière": 2646.8}, {"distance_Å": 0.3, "r²SCAN": 1641.5, "LDA": 1636.8, "PBE0": 1641.1, "ωB97M-V": 1642.4, "Hartree–Fock": 1640.8, "MP2": 1642.9, "CCSD(T)": 1641.0, "ZBL": 1734.4, "Kr–C": 1834.8, "Molière": 1824.3}, {"distance_Å": 0.35, "r²SCAN": 1146.3, "LDA": 1141.7, "PBE0": 1146.1, "ωB97M-V": 1147.3, "Hartree–Fock": 1146.9, "MP2": 1148.5, "CCSD(T)": 1146.7, "ZBL": 1202.3, "Kr–C": 1289.6, "Molière": 1316.0}, {"distance_Å": 0.4, "r²SCAN": 814.5, "LDA": 810.4, "PBE0": 814.6, "ωB97M-V": 815.9, "Hartree–Fock": 816.8, "MP2": 817.6, "CCSD(T)": 816.1, "ZBL": 859.9, "Kr–C": 933.4, "Molière": 981.7}, {"distance_Å": 0.45, "r²SCAN": 569.7, "LDA": 566.5, "PBE0": 569.6, "ωB97M-V": 570.5, "Hartree–Fock": 570.5, "MP2": 571.6, "CCSD(T)": 570.4, "ZBL": 630.7, "Kr–C": 691.3, "Molière": 751.0}, {"distance_Å": 0.5, "r²SCAN": 401.1, "LDA": 398.6, "PBE0": 401.1, "ωB97M-V": 401.8, "Hartree–Fock": 401.4, "MP2": 402.7, "CCSD(T)": 401.6, "ZBL": 472.4, "Kr–C": 521.7, "Molière": 585.6}, {"distance_Å": 0.6, "r²SCAN": 208.5, "LDA": 206.6, "PBE0": 208.6, "ωB97M-V": 209.0, "Hartree–Fock": 209.3, "MP2": 209.9, "CCSD(T)": 209.0, "ZBL": 278.6, "Kr–C": 310.9, "Molière": 370.9}, {"distance_Å": 0.7, "r²SCAN": 115.8, "LDA": 114.0, "PBE0": 116.0, "ωB97M-V": 116.2, "Hartree–Fock": 117.5, "MP2": 116.9, "CCSD(T)": 116.4, "ZBL": 172.9, "Kr–C": 194.3, "Molière": 243.9}, {"distance_Å": 0.8, "r²SCAN": 67.33, "LDA": 65.73, "PBE0": 67.61, "ωB97M-V": 67.8, "Hartree–Fock": 69.82, "MP2": 68.24, "CCSD(T)": 68.12, "ZBL": 111.5, "Kr–C": 126.1, "Molière": 164.5}, {"distance_Å": 0.9, "r²SCAN": 39.88, "LDA": 38.32, "PBE0": 40.24, "ωB97M-V": 40.35, "Hartree–Fock": 43.06, "MP2": 40.73, "CCSD(T)": 40.77, "ZBL": 74.05, "Kr–C": 84.25, "Molière": 112.9}, {"distance_Å": 1.0, "r²SCAN": 23.11, "LDA": 21.55, "PBE0": 23.64, "ωB97M-V": 23.74, "Hartree–Fock": 27.06, "MP2": 24.04, "CCSD(T)": 24.24, "ZBL": 50.35, "Kr–C": 57.63, "Molière": 78.52}, {"distance_Å": 1.1, "r²SCAN": 12.53, "LDA": 11.05, "PBE0": 13.15, "ωB97M-V": 13.27, "Hartree–Fock": 17.25, "MP2": 13.44, "CCSD(T)": 13.67, "ZBL": 34.91, "Kr–C": 40.17, "Molière": 55.19}, {"distance_Å": 1.2, "r²SCAN": 5.953, "LDA": 4.573, "PBE0": 6.625, "ωB97M-V": 6.732, "Hartree–Fock": 10.95, "MP2": 6.93, "CCSD(T)": 7.099, "ZBL": 24.61, "Kr–C": 28.43, "Molière": 39.13}, {"distance_Å": 1.3, "r²SCAN": 1.989, "LDA": 0.706, "PBE0": 2.654, "ωB97M-V": 2.748, "Hartree–Fock": 6.788, "MP2": 2.983, "CCSD(T)": 3.082, "ZBL": 17.6, "Kr–C": 20.36, "Molière": 27.94}, {"distance_Å": 1.4, "r²SCAN": -0.299, "LDA": -1.483, "PBE0": 0.326, "ωB97M-V": 0.402, "Hartree–Fock": 4.149, "MP2": 0.762, "CCSD(T)": 0.723, "ZBL": 12.76, "Kr–C": 14.73, "Molière": 20.07}, {"distance_Å": 1.5, "r²SCAN": -1.532, "LDA": -2.62, "PBE0": -0.967, "ωB97M-V": -0.91, "Hartree–Fock": 2.493, "MP2": -0.484, "CCSD(T)": -0.572, "ZBL": 9.361, "Kr–C": 10.74, "Molière": 14.49}], "closest_approach": {"about": "The turning point of a head-on collision with that energy in the centre-of-mass frame, by interpolating each method's energies.", "values": [{"energy_eV": 1, "distance_Å": {"r²SCAN": 1.336, "LDA": 1.29, "PBE0": 1.365, "ωB97M-V": 1.369, "MP2": 1.387, "CCSD(T)": 1.385, "ZBL": 2.344, "Kr–C": 2.307, "Molière": 2.364}, "formulas'_errors_in_%_of_r²SCAN's_distance": {"ZBL": 75.4, "Kr–C": 72.7, "Molière": 76.9}, "of_the_methods_but_Hartree–Fock": {"spread_in_%_of_r²SCAN's_distance": 7.2, "against_ZBL": "all stop the atoms closer together"}}, {"energy_eV": 3, "distance_Å": {"r²SCAN": 1.269, "LDA": 1.234, "PBE0": 1.289, "ωB97M-V": 1.292, "Hartree–Fock": 1.464, "MP2": 1.299, "CCSD(T)": 1.303, "ZBL": 1.902, "Kr–C": 1.924, "Molière": 2.001}, "formulas'_errors_in_%_of_r²SCAN's_distance": {"ZBL": 49.9, "Kr–C": 51.6, "Molière": 57.7}, "of_the_methods_but_Hartree–Fock": {"spread_in_%_of_r²SCAN's_distance": 5.4, "against_ZBL": "all stop the atoms closer together"}}, {"energy_eV": 10, "distance_Å": {"r²SCAN": 1.133, "LDA": 1.113, "PBE0": 1.142, "ωB97M-V": 1.144, "Hartree–Fock": 1.219, "MP2": 1.147, "CCSD(T)": 1.15, "ZBL": 1.478, "Kr–C": 1.523, "Molière": 1.615}, "formulas'_errors_in_%_of_r²SCAN's_distance": {"ZBL": 30.5, "Kr–C": 34.4, "Molière": 42.6}, "of_the_methods_but_Hartree–Fock": {"spread_in_%_of_r²SCAN's_distance": 3.2, "against_ZBL": "all stop the atoms closer together"}}, {"energy_eV": 30, "distance_Å": {"r²SCAN": 0.953, "LDA": 0.944, "PBE0": 0.956, "ωB97M-V": 0.957, "Hartree–Fock": 0.977, "MP2": 0.959, "CCSD(T)": 0.96, "ZBL": 1.143, "Kr–C": 1.184, "Molière": 1.279}, "formulas'_errors_in_%_of_r²SCAN's_distance": {"ZBL": 19.9, "Kr–C": 24.2, "Molière": 34.2}, "of_the_methods_but_Hartree–Fock": {"spread_in_%_of_r²SCAN's_distance": 1.7, "against_ZBL": "all stop the atoms closer together"}}, {"energy_eV": 100, "distance_Å": {"r²SCAN": 0.726, "LDA": 0.723, "PBE0": 0.727, "ωB97M-V": 0.727, "Hartree–Fock": 0.73, "MP2": 0.728, "CCSD(T)": 0.728, "ZBL": 0.826, "Kr–C": 0.857, "Molière": 0.933}, "formulas'_errors_in_%_of_r²SCAN's_distance": {"ZBL": 13.7, "Kr–C": 17.9, "Molière": 28.4}, "of_the_methods_but_Hartree–Fock": {"spread_in_%_of_r²SCAN's_distance": 0.7, "against_ZBL": "all stop the atoms closer together"}}, {"energy_eV": 300, "distance_Å": {"r²SCAN": 0.543, "LDA": 0.542, "PBE0": 0.543, "ωB97M-V": 0.543, "Hartree–Fock": 0.543, "MP2": 0.544, "CCSD(T)": 0.543, "ZBL": 0.585, "Kr–C": 0.607, "Molière": 0.65}, "formulas'_errors_in_%_of_r²SCAN's_distance": {"ZBL": 7.8, "Kr–C": 11.8, "Molière": 19.6}, "of_the_methods_but_Hartree–Fock": {"spread_in_%_of_r²SCAN's_distance": 0.3, "against_ZBL": "all stop the atoms closer together"}}, {"energy_eV": 1000, "distance_Å": {"r²SCAN": 0.3699, "LDA": 0.3693, "PBE0": 0.3699, "ωB97M-V": 0.3701, "Hartree–Fock": 0.3702, "MP2": 0.3703, "CCSD(T)": 0.3701, "ZBL": 0.377, "Kr–C": 0.389, "Molière": 0.3967}, "formulas'_errors_in_%_of_r²SCAN's_distance": {"ZBL": 1.9, "Kr–C": 5.2, "Molière": 7.2}, "of_the_methods_but_Hartree–Fock": {"spread_in_%_of_r²SCAN's_distance": 0.3, "against_ZBL": "all stop the atoms closer together"}}, {"energy_eV": 3000, "distance_Å": {"r²SCAN": 0.2289, "LDA": 0.2287, "PBE0": 0.2288, "ωB97M-V": 0.2289, "Hartree–Fock": 0.2288, "MP2": 0.2289, "CCSD(T)": 0.2288, "ZBL": 0.2339, "Kr–C": 0.2382, "Molière": 0.2347}, "formulas'_errors_in_%_of_r²SCAN's_distance": {"ZBL": 2.2, "Kr–C": 4.1, "Molière": 2.6}, "of_the_methods_but_Hartree–Fock": {"spread_in_%_of_r²SCAN's_distance": 0.1, "against_ZBL": "all stop the atoms closer together"}}]}, "momentum_transfer_cross_section": {"about": "The classical scattering integral of 1 − cos θ over the impact area, at that energy in the centre-of-mass frame, by our own quadrature. A calculated curve counts only where it's positive, so the pair's attraction is left out. The nuclear stopping is the energy that the moving atom loses to one at rest, integrated over the impact area, and so is that area times half its loss in a head-on collision. It's for the elements' mean masses, and leaves out electronic stopping.", "values": [{"energy_eV": 100, "area_Å²": {"r²SCAN": 2.01, "LDA": 1.99, "PBE0": 2.01, "ωB97M-V": 2.01, "MP2": 2.02, "CCSD(T)": 2.02, "ZBL": 2.65, "Kr–C": 2.85, "Molière": 3.38}, "formulas'_errors_in_%_of_r²SCAN's_area": {"ZBL": 31.9, "Kr–C": 42.1, "Molière": 68.3}, "nuclear_stopping": {"N on Cu": {"energy_in_the_laboratory_eV": 122, "eV_Å²": {"r²SCAN": 72.5, "ZBL": 95.6}}, "Cu on N": {"energy_in_the_laboratory_eV": 554, "eV_Å²": {"r²SCAN": 329.0, "ZBL": 434.0}}}}, {"energy_eV": 300, "area_Å²": {"r²SCAN": 1.14, "LDA": 1.14, "PBE0": 1.14, "ωB97M-V": 1.14, "MP2": 1.15, "CCSD(T)": 1.14, "ZBL": 1.39, "Kr–C": 1.49, "Molière": 1.75}, "formulas'_errors_in_%_of_r²SCAN's_area": {"ZBL": 21.1, "Kr–C": 30.5, "Molière": 53.0}, "nuclear_stopping": {"N on Cu": {"energy_in_the_laboratory_eV": 366, "eV_Å²": {"r²SCAN": 124.0, "ZBL": 150.0}}, "Cu on N": {"energy_in_the_laboratory_eV": 1661, "eV_Å²": {"r²SCAN": 563.0, "ZBL": 681.0}}}}, {"energy_eV": 1000, "area_Å²": {"r²SCAN": 0.567, "LDA": 0.565, "PBE0": 0.567, "ωB97M-V": 0.567, "MP2": 0.568, "CCSD(T)": 0.567, "ZBL": 0.609, "Kr–C": 0.653, "Molière": 0.713}, "formulas'_errors_in_%_of_r²SCAN's_area": {"ZBL": 7.4, "Kr–C": 15.1, "Molière": 25.7}, "nuclear_stopping": {"N on Cu": {"energy_in_the_laboratory_eV": 1220, "eV_Å²": {"r²SCAN": 205.0, "ZBL": 220.0}}, "Cu on N": {"energy_in_the_laboratory_eV": 5537, "eV_Å²": {"r²SCAN": 929.0, "ZBL": 998.0}}}}, {"energy_eV": 3000, "area_Å²": {"r²SCAN": 0.243, "LDA": 0.242, "PBE0": 0.243, "ωB97M-V": 0.243, "MP2": 0.243, "CCSD(T)": 0.243, "ZBL": 0.253, "Kr–C": 0.267, "Molière": 0.268}, "formulas'_errors_in_%_of_r²SCAN's_area": {"ZBL": 4.3, "Kr–C": 9.8, "Molière": 10.5}, "nuclear_stopping": {"N on Cu": {"energy_in_the_laboratory_eV": 3661, "eV_Å²": {"r²SCAN": 263.0, "ZBL": 274.0}}, "Cu on N": {"energy_in_the_laboratory_eV": 16610, "eV_Å²": {"r²SCAN": 1190.0, "ZBL": 1250.0}}}}]}, "electronic_states": {"about": "In r²SCAN. The screening is the energy as a share of the bare nuclei's repulsion. The spin is the excess of electrons with one spin over those with the other, or 2S. Where S² is well over S(S + 1), the determinant mixes several spin states, and its spin needn't be the true ground state's. Other methods' spins are given where their lowest configuration's differs. A dipole is positive if the second atom's end is. The next configuration's energy is over the lowest's, and is given only where one that was run lies within 1 eV. It has to differ in its numbers of σ, π, δ or φ electrons, or of doubly filled orbitals.", "values": [{"distance_Å": 0.125, "screening": 0.418, "electrons": "16 σ, 16 π, 4 δ", "spin": 0, "S²": 0.0, "highest_filled_level_eV": -8.16, "dipole_D": -0.32, "starts_tried": 4}, {"distance_Å": 0.15, "screening": 0.363, "electrons": "16 σ, 16 π, 4 δ", "spin": 0, "S²": 0.0, "highest_filled_level_eV": -7.65, "dipole_D": 0.29, "starts_tried": 5}, {"distance_Å": 0.2, "screening": 0.274, "electrons": "16 σ, 16 π, 4 δ", "spin": 0, "S²": 0.0, "highest_filled_level_eV": -7.13, "dipole_D": 0.63, "starts_tried": 6}, {"distance_Å": 0.25, "screening": 0.211, "electrons": "16 σ, 16 π, 4 δ", "spin": 0, "S²": 0.0, "highest_filled_level_eV": -7.17, "dipole_D": 0.39, "starts_tried": 5}, {"distance_Å": 0.3, "screening": 0.168, "electrons": "16 σ, 16 π, 4 δ", "spin": 0, "S²": 0.0, "highest_filled_level_eV": -7.32, "dipole_D": -0.04, "starts_tried": 5}, {"distance_Å": 0.35, "screening": 0.137, "electrons": "16 σ, 16 π, 4 δ", "spin": 0, "S²": 0.0, "highest_filled_level_eV": -7.43, "dipole_D": -0.51, "starts_tried": 6}, {"distance_Å": 0.4, "screening": 0.111, "electrons": "17 σ, 15 π, 4 δ", "spin": 2, "S²": 2.01, "highest_filled_level_eV": -6.31, "dipole_D": -0.26, "spin_in_other_methods": {"LDA": 0}, "next_configuration_eV": 0.39, "starts_tried": 11}, {"distance_Å": 0.45, "screening": 0.0877, "electrons": "18 σ, 14 π, 4 δ", "spin": 2, "S²": 2.03, "highest_filled_level_eV": -5.98, "dipole_D": -1.62, "starts_tried": 11}, {"distance_Å": 0.5, "screening": 0.0686, "electrons": "18 σ, 14 π, 4 δ", "spin": 2, "S²": 2.02, "highest_filled_level_eV": -5.74, "dipole_D": -2.24, "next_configuration_eV": 0.84, "starts_tried": 11}, {"distance_Å": 0.6, "screening": 0.0428, "electrons": "18 σ, 14 π, 4 δ", "spin": 2, "S²": 2.02, "highest_filled_level_eV": -5.44, "dipole_D": -2.63, "next_configuration_eV": 0.39, "starts_tried": 10}, {"distance_Å": 0.7, "screening": 0.0277, "electrons": "18 σ, 14 π, 4 δ", "spin": 2, "S²": 2.01, "highest_filled_level_eV": -5.27, "dipole_D": -2.57, "next_configuration_eV": 0.01, "starts_tried": 11}, {"distance_Å": 0.8, "screening": 0.0184, "electrons": "17 σ, 15 π, 4 δ", "spin": 2, "S²": 2.01, "highest_filled_level_eV": -4.92, "dipole_D": -0.18, "next_configuration_eV": 0.16, "starts_tried": 11}, {"distance_Å": 0.9, "screening": 0.0123, "electrons": "17 σ, 15 π, 4 δ", "spin": 2, "S²": 2.01, "highest_filled_level_eV": -4.93, "dipole_D": 0.24, "next_configuration_eV": 0.08, "starts_tried": 11}, {"distance_Å": 1.0, "screening": 0.00791, "electrons": "18 σ, 14 π, 4 δ", "spin": 2, "S²": 2.01, "highest_filled_level_eV": -5.54, "dipole_D": -0.43, "next_configuration_eV": 0.16, "starts_tried": 11}, {"distance_Å": 1.1, "screening": 0.00471, "electrons": "18 σ, 14 π, 4 δ", "spin": 2, "S²": 2.01, "highest_filled_level_eV": -5.72, "dipole_D": 0.52, "next_configuration_eV": 0.45, "starts_tried": 11}, {"distance_Å": 1.2, "screening": 0.00244, "electrons": "18 σ, 14 π, 4 δ", "spin": 2, "S²": 2.01, "highest_filled_level_eV": -5.85, "dipole_D": 1.35, "next_configuration_eV": 0.74, "starts_tried": 12}, {"distance_Å": 1.3, "screening": 0.000884, "electrons": "18 σ, 14 π, 4 δ", "spin": 2, "S²": 2.01, "highest_filled_level_eV": -5.92, "dipole_D": 2.02, "starts_tried": 14}, {"distance_Å": 1.4, "screening": -0.000143, "electrons": "18 σ, 14 π, 4 δ", "spin": 2, "S²": 2.01, "highest_filled_level_eV": -5.94, "dipole_D": 2.52, "starts_tried": 15}, {"distance_Å": 1.5, "screening": -0.000786, "electrons": "18 σ, 14 π, 4 δ", "spin": 2, "S²": 2.02, "highest_filled_level_eV": -5.94, "dipole_D": 2.86, "starts_tried": 15}]}, "convergence_with_the_basis": [{"distance_Å": 0.25, "r²SCAN_eV": {"double_zeta": 2492.9, "triple_zeta": 2471.3, "quadruple_zeta": 2470.4}, "triple_over_quadruple_in_%": 0.0}, {"distance_Å": 0.5, "r²SCAN_eV": {"double_zeta": 407.3, "triple_zeta": 401.1, "quadruple_zeta": 400.6}, "triple_over_quadruple_in_%": 0.1}, {"distance_Å": 1.0, "r²SCAN_eV": {"double_zeta": 23.87, "triple_zeta": 23.11, "quadruple_zeta": 23.0}, "triple_over_quadruple_in_%": 0.5}, {"distance_Å": 1.3, "r²SCAN_eV": {"double_zeta": 2.152, "triple_zeta": 1.989, "quadruple_zeta": 1.962}, "triple_over_quadruple_in_%": 1.3}], "against_VASP": {"about": "How close VASP's PAW files can come. These are other runs than those above: r²SCAN without spin and with Fermi smearing of 0.3 eV, for the pair and its atoms, so that both codes treat spin and occupations alike. The values are free energies. VASP had its PBE-made files, a cubic box of 11 Å and the stated cutoff. Its error is against PySCF with all electrons, and includes those of its frozen cores, its overlapping spheres, its cutoff and its box, and that of PySCF's basis. The box's reached 3.5% in tests with Cs, at 3 eV. VASP's error is given as a percentage only where the all-electron repulsion is over 3 eV. A null is a run that didn't converge or finish, as VASP's may not where its spheres overlap far.", "values": [{"distance_Å": 0.7, "all_electrons_eV": 112.8, "VASP_eV": {"N and Cu at 400 eV": 128.3, "N and Cu_pv at 400 eV": 143.3, "N_h_GW and Cu_sv_GW at 900 eV": 136.3}, "error_in_%": {"N and Cu at 400 eV": 13.8, "N and Cu_pv at 400 eV": 27.1, "N_h_GW and Cu_sv_GW at 900 eV": 20.8}}, {"distance_Å": 0.8, "all_electrons_eV": 64.34, "VASP_eV": {"N and Cu at 400 eV": 74.77, "N and Cu_pv at 400 eV": 79.46, "N_h_GW and Cu_sv_GW at 900 eV": 73.09}, "error_in_%": {"N and Cu at 400 eV": 16.2, "N and Cu_pv at 400 eV": 23.5, "N_h_GW and Cu_sv_GW at 900 eV": 13.6}}, {"distance_Å": 0.9, "all_electrons_eV": 36.83, "VASP_eV": {"N and Cu at 400 eV": 42.85, "N and Cu_pv at 400 eV": 44.4, "N_h_GW and Cu_sv_GW at 900 eV": 39.43}, "error_in_%": {"N and Cu at 400 eV": 16.3, "N and Cu_pv at 400 eV": 20.6, "N_h_GW and Cu_sv_GW at 900 eV": 7.0}}, {"distance_Å": 1.0, "all_electrons_eV": 20.13, "VASP_eV": {"N and Cu at 400 eV": 23.43, "N and Cu_pv at 400 eV": 24.09, "N_h_GW and Cu_sv_GW at 900 eV": 20.69}, "error_in_%": {"N and Cu at 400 eV": 16.4, "N and Cu_pv at 400 eV": 19.7, "N_h_GW and Cu_sv_GW at 900 eV": 2.8}}, {"distance_Å": 1.1, "all_electrons_eV": 9.704, "VASP_eV": {"N and Cu at 400 eV": 11.33, "N and Cu_pv at 400 eV": 11.78, "N_h_GW and Cu_sv_GW at 900 eV": 9.791}, "error_in_%": {"N and Cu at 400 eV": 16.7, "N and Cu_pv at 400 eV": 21.4, "N_h_GW and Cu_sv_GW at 900 eV": 0.9}}, {"distance_Å": 1.2, "all_electrons_eV": 3.262, "VASP_eV": {"N and Cu at 400 eV": 3.999, "N and Cu_pv at 400 eV": 4.263, "N_h_GW and Cu_sv_GW at 900 eV": 3.269}, "error_in_%": {"N and Cu at 400 eV": 22.6, "N and Cu_pv at 400 eV": 30.7, "N_h_GW and Cu_sv_GW at 900 eV": 0.2}}, {"distance_Å": 1.3, "all_electrons_eV": -0.593, "VASP_eV": {"N and Cu at 400 eV": -0.243, "N and Cu_pv at 400 eV": -0.158, "N_h_GW and Cu_sv_GW at 900 eV": -0.599}}, {"distance_Å": 1.4, "all_electrons_eV": -2.776, "VASP_eV": {"N and Cu at 400 eV": -2.587, "N and Cu_pv at 400 eV": -2.612, "N_h_GW and Cu_sv_GW at 900 eV": -2.787}}, {"distance_Å": 1.5, "all_electrons_eV": -3.9, "VASP_eV": {"N and Cu at 400 eV": -3.779, "N and Cu_pv at 400 eV": -3.828, "N_h_GW and Cu_sv_GW at 900 eV": -3.911}}, {"distance_Å": 1.6, "all_electrons_eV": -4.368, "VASP_eV": {"N and Cu at 400 eV": -4.288, "N and Cu_pv at 400 eV": -4.343, "N_h_GW and Cu_sv_GW at 900 eV": -4.38}}, {"distance_Å": 1.8, "all_electrons_eV": -4.295, "VASP_eV": {"N and Cu at 400 eV": -4.255, "N and Cu_pv at 400 eV": -4.288, "N_h_GW and Cu_sv_GW at 900 eV": -4.306}}]}, "run_times": ["a free atom's levels in PySCF, in r²SCAN and then Hartree–Fock, to choose its frozen core, 2 runs (1 atoms): 2 to 3 s each on 16 vCPUs (AMD EPYC).", "all-electron runs of a free atom in PySCF: a search of its configurations in r²SCAN, and then LDA, PBE0, ωB97M-V, Hartree–Fock, MP2 and CCSD(T), 2 runs (1 atoms): 9 to 70 s each on 16 vCPUs (AMD EPYC).", "all-electron runs of the pair at each distance in PySCF: a search of its configurations in r²SCAN, and then LDA, PBE0, ωB97M-V, Hartree–Fock, MP2 and CCSD(T) (2 atoms): 4,390 s on 16 vCPUs (AMD EPYC).", "a search of the pair's configurations, in all-electron Hartree–Fock in PySCF (2 atoms): 174 s on 16 vCPUs (AMD EPYC).", "all-electron runs of a free atom in PySCF, from each high-spin filling of its s and d orbitals: r²SCAN, LDA, PBE0, ωB97M-V, Hartree–Fock, MP2 and CCSD(T) (1 atoms): 85 s on 16 vCPUs (AMD EPYC).", "all-electron r²SCAN single points without spin in PySCF, of the pair and its atoms (2 atoms): 33 s on 16 vCPUs (AMD EPYC)."]}